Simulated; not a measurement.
{"formula": "YNi3As2", "space_group": "P-3m1", "property": "electric field gradients and quadrupole couplings", "method": {"name": "r²SCAN", "program": "our DFT code", "known_error": "In our tests on 74 crystals, 83 quadrupole couplings of various elements lay typically 10% from the measured ones, and within 25% four times in five, though small ones can be far off."}, "notes": ["The gradients are for atoms at rest. Vzz is the tensor's principal value of largest size. A coupling is the size of eQVzz/h, for the isotope's tabulated quadrupole moment Q (Stone, IAEA, INDC(NDS)-0833, 2021). A site's number counts its element's sites in the structure's order."], "caution": "Some of these results are doubtful; see the notes after them.", "values": {"sites": {"Y": {"Vzz_1e21_V_per_m2": -1.05, "asymmetry": 0.0}, "Ni1": {"Vzz_1e21_V_per_m2": 3.36, "asymmetry": 0.0, "isotope": "61Ni", "quadrupole_coupling_size_MHz": 13.2, "highest_NQR_line_MHz": 6.59}, "Ni2": {"Vzz_1e21_V_per_m2": 0.77, "asymmetry": 0.0, "isotope": "61Ni", "quadrupole_coupling_size_MHz": 3.03, "highest_NQR_line_MHz": 1.52}, "As": {"Vzz_1e21_V_per_m2": 1.02, "asymmetry": 0.0, "Vzz_axis": "along c (towards a neighbouring Ni)", "isotope": "75As", "quadrupole_coupling_size_MHz": 7.64, "highest_NQR_line_MHz": 3.82}}}, "structure": {"cell": {"a": 3.979, "c": 6.49}, "sites": [["Y", "1a", 0, 0, 0], ["Ni", "1b", 0, 0, 0.5], ["Ni", "2d", "1/3", "2/3", 0.3398], ["As", "2d", "1/3", "2/3", 0.718]], "relaxed_in": "r²SCAN", "starting_structure": "a calculated one from the Open Quantum Materials Database"}, "ground_state": {"method": "r²SCAN", "program": "our DFT code", "energy_above_hull_meV_per_atom": 60, "magnetic_order": "none"}, "notes_on_the_results": {"notes": ["At As, a coarser mesh of k-points changes the gradient by 5%.", "By Löwdin's projections, As's p orbital along the axis of Vzz holds 1.32 electrons, and the two across it 1.31 each on average. These counts move charge from anions to cations, so they compare only between sites with like neighbours, and to about 0.03 electron. In our tests an imbalance of under 0.2 electron followed the gradient poorly.", "The gradient at Ni1 and Ni2 is less sure than the known error says. In our repeats of gradients over 0.3 × 10²¹ V/m² that passed our other checks, our DFT code's and VASP's sizes differed by over a quarter at 17 of 48 sites of Ni and 12 of 44 of Ir, against 4% of all others.", "At Y, Ni1 and Ni2, a coarser mesh of k-points may change the gradient by up to a quarter, or by 0.04 × 10²¹ V/m² where it is small.", "The remaining notes are on the crystal's structure and ground state.", "Another structure of this formula, one from Alexandria in space group C2/m, lies 54 meV per atom below the crystal."]}, "run_times": {"this_property": ["Our DFT code, r²SCAN single point with electric field gradients (6 atoms, 5,616 k-points): 22 s on 16 vCPUs (AMD EPYC).", "Our DFT code, r²SCAN single point with electric field gradients (6 atoms, 2,430 k-points): 20 s on 4 vCPUs (AMD EPYC).", "Our DFT code, r²SCAN single point (6 atoms, 1,176 k-points): 15 s on 4 vCPUs (AMD EPYC).", "Together these used 8.2 vCPU-minutes."]}}